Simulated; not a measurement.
{"formula": "Ba2InV3O11", "space_group": "P2_1/c", "property": "orbital make-up of the electronic states", "method": {"name": "r²SCAN, with Löwdin's projections of the states", "program": "our DFT code", "known_error": "In our tests on 61 crystals, our DFT code and VASP agreed within 0.05 eV on a centre and 1 point on a share nine times in ten, but another choice of orbitals often changes a share by 10 to 60% of itself, and typically moves a centre by 0.1 eV, or by 0.3 for an early metal's d and 0.7 for a metal's p."}, "notes": ["Our DFT code projects the states on free atoms' orbitals, made orthogonal by Löwdin's method, and our own script averages over energy, so counts and shares are approximate.", "A shell's centre is the mean energy of the middle 80% of its filled states, over all its element's atoms, and its marks are the means around their 10% and 90% points. Its count includes its share of the bonds, so a formally empty shell has one too.", "What a shell has below the lowest energy that is counted, as in the 2s bands of N, O and F, is left out, so its count can be short.", "Energies are from the valence-band top, and states are counted down to −12 eV, or −17 for Ba 5p and In 5s. A shell may have gaps between its marks, so its centre is a mean and needn't be a level. Weight in a distant band can pull a mark far out, and the centre too.", "The shares of the highest filled and the lowest empty state are means over any states that are degenerate with them. Those within 0.3 eV can differ, since a flatter band nearby can outweigh that state.", "The rest of the states lies in shells that aren't named, such as most elements' outer s, or in no orbital, as between the atoms. Most metals' empty p shells aren't projected on, so their neighbours' counts and shares take in part of that weight.", "The empty d shell of Ba is projected on for the shares, and not for the counts.", "The d shell of Ba is wide enough to take in part of the neighbours' states, so its weight in the filled states can be too high.", "These states are calculated without spin–orbit coupling, which would split Ba 5p and In 5p.", "The remaining notes are on the crystal's structure and ground state.", "In our tests on thirteen oxides of pentavalent V, the gap in r²SCAN was from 13% narrower than the measured one to 30% wider, and more often wider."], "caution": "The crystal's structure or ground state is in some doubt; see the notes after the results.", "values": {"filled_shells": {"Ba 5p": {"electrons_per_atom": 5.9, "centre_eV": -9.8, "lower_mark_eV": -10.1, "upper_mark_eV": -8.7}, "In 5s": {"electrons_per_atom": 0.5, "centre_eV": -4.86, "lower_mark_eV": -5.1, "upper_mark_eV": -3.2}, "In 5p": {"electrons_per_atom": 0.7, "centre_eV": -3.12, "lower_mark_eV": -3.9, "upper_mark_eV": -1.2}, "V 3d": {"electrons_per_atom": 3.0, "centre_eV": -2.84, "lower_mark_eV": -4.1, "upper_mark_eV": -1.7}, "O 2p": {"electrons_per_atom": 4.9, "centre_eV": -1.83, "lower_mark_eV": -3.7, "upper_mark_eV": -0.4}}, "shares_within_0.3_eV_of_the_valence_band_top_percent": {"O 2p": 96, "V 3d": 1, "Ba 5d": 1, "the rest": 2}, "shares_within_0.3_eV_of_the_conduction_band_bottom_percent": {"V 3d": 64, "O 2p": 21, "In 5s": 8, "Ba 5d": 1, "In 5p": 1, "the rest": 6}, "shares_of_the_highest_filled_state_percent": {"O 2p": 96, "V 3d": 1, "Ba 5d": 1, "the rest": 2}, "shares_of_the_lowest_empty_state_percent": {"V 3d": 38, "In 5s": 27, "O 2p": 13, "Ba 5d": 1, "In 5p": 1, "the rest": 21}}, "structure": {"cell": {"a": 12.111, "b": 7.576, "c": 11.341, "beta": 103.51}, "sites": [["Ba", "4e", 0.0572, 0.2476, 0.3897], ["Ba", "4e", 0.2771, 0.7186, 0.9438], ["In", "4e", 0.4986, 0.5004, 0.7432], ["V", "4e", 0.1869, 0.0192, 0.1713], ["V", "4e", 0.1894, 0.0181, 0.6736], ["V", "4e", 0.4081, 0.2306, 0.9772], ["O", "4e", 0.1132, 0.561, 0.7667], ["O", "4e", 0.1164, 0.5639, 0.0419], ["O", "4e", 0.1263, 0.5571, 0.5344], ["O", "4e", 0.1296, 0.5595, 0.2803], ["O", "4e", 0.1625, 0.2493, 0.666], ["O", "4e", 0.2914, 0.1444, 0.448], ["O", "4e", 0.3257, 0.5462, 0.7168], ["O", "4e", 0.3285, 0.5452, 0.1981], ["O", "4e", 0.3714, 0.0216, 0.9705], ["O", "4e", 0.4889, 0.236, 0.366], ["O", "4e", 0.4907, 0.2326, 0.6271]], "relaxed_in": "r²SCAN", "starting_structure": "a calculated one from the Materials Project"}, "ground_state": {"method": "r²SCAN", "program": "our DFT code", "energy_above_hull_meV_per_atom": 16, "magnetic_order": "none"}, "notes_on_the_results": {"notes": ["The highest energy at which Ba 5p holds most of the states is −9.50 eV, and the next band begins 4.35 eV above that.", "The remaining notes are on the crystal's structure and ground state.", "Started from a learned potential's guess instead, DFT relaxes the crystal into another form, with space group P2_1/c and 14.76 Å³ per atom, which is 17 meV per atom lower, and which the energy above the hull doesn't count."]}, "run_times": {"this_property": ["Our DFT code, r²SCAN single point with density of states, 2 runs (68 atoms, 36 k-points, 200-point k-mesh for the density of states): 5.5 to 7.2 min each on 16 vCPUs.", "Of these, the runs added for the analysis of the shells (methods run: r²SCAN) used 1.9 vCPU-hours.", "Of these, the runs added for the analysis of the band edges (methods run: r²SCAN) used 87 vCPU-minutes.", "A calculation may also rest on runs that weren't added for it."]}}